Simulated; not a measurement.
{"formula": "K7CaGd2B15O30", "space_group": "R32", "property": "magnetic ordering temperature, exchange couplings and magnons", "method": {"name": "r²SCAN fit to collinear orders' energies, with a classical Monte Carlo", "program": "The DFT code and UppASD 6.0.2", "known_error": "Our tests had too few crystals with such spins to give its error."}, "notes": ["These values belong to the calculated collinear order, which may well not be the real one, and another order would have others.", "The couplings are from the energies of collinear orders, with the relaxed crystal held. 12 runs were made, in cells of up to 110 atoms. The k-meshes have 8 to 27 points.", "The remaining notes are on the crystal's structure and ground state.", "The gap in r²SCAN is typically 20 to 30% too narrow, by our tests.", "r²SCAN can choose the wrong magnetic order, or give one to a crystal that really has none."], "caution": "The crystal's structure or ground state is in some doubt; see the notes after the results.", "values": {"curie_temperature_K": null}, "structure": {"cell": {"a": 13.43, "c": 14.934}, "sites": [["K", "3a", 0, 0, 0], ["K", "9d", 0.4967, 0, 0], ["K", "9e", 0.4687, 0, 0.5], ["Ca", "3b", 0, 0, 0.5], ["Gd", "6c", 0, 0, 0.2768], ["B", "9d", 0.7529, 0, 0], ["B", "18f", 0.0801, 0.5626, 0.2741], ["B", "18f", 0.0972, 0.8679, 0.1385], ["O", "18f", 0.0061, 0.8206, 0.0796], ["O", "18f", 0.0122, 0.4971, 0.2018], ["O", "18f", 0.0286, 0.5928, 0.3407], ["O", "18f", 0.0569, 0.1659, 0.2022], ["O", "18f", 0.0685, 0.1426, 0.6119]], "relaxed_in": "r²SCAN", "starting_structure": "a measured one from the Crystallography Open Database"}, "ground_state": {"method": "r²SCAN", "program": "dft", "energy_above_hull_meV_per_atom": 6, "magnetic_order": "ferromagnetic", "kind_of_order_is_decided_in_this_method": false}, "notes_on_the_results": {"notes": ["They are fitted to E = −Σ J e·e over pairs of unit vectors, so a positive J favours parallel spins. There are 5 couplings, out to 9.2 Å, which take in those of longer bonds. The fit misses the energies by 0.00 meV per spin, where those energies span 0.01 meV per spin. The spins are Gd 7.0 μB, by the orders' net moments.", "No coupling reaches 0.01 meV, so its spins are as good as free, and there are no values.", "The remaining notes are on the crystal's structure and ground state.", "The magnetic order is undecided, since the lowest states are too close to rank with confidence."]}, "run_times": {"this_property": ["r²SCAN single point, 12 runs (spin-polarised): from 24 s (55 atoms, 3×3×3 k-mesh) to 73 s (110 atoms, 9 k-points) on 16 vCPUs (AMD EPYC), summing to 9.0 min."]}}